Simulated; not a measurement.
{"material": "amorphous SiO₂/largely crystalline HfO₂ with an oxide layer of 75% Sc and 25% Ta", "family": "dipole layers between amorphous silica and largely crystalline hafnia", "design": {"dopant": "Ta", "codopant": "Sc", "share": 75}, "added_cations_1e14_per_cm2": {"Sc": 5.44, "Ta": 1.81}, "method": "Learned potentials made this structure. NEP89 quenched the two films, and PET-MAD relaxed them, and then, with every mass set to 25 u, melted the middle of the stack at 5000 K, held it at 3200 K for 4.5 ps, cooled it to 1400 K in 9 ps and then to 100 K, and relaxed it. r²SCAN at 500 eV (PAW, Γ point, dipole correction) then relaxed it for up to 12 steps, towards 0.12 eV/Å. Atoms tagged 0 stayed where the potentials put them, and those tagged 2 moved as one body. The undoped stacks' and crystalline oxides' values were calculated beforehand in the DFT code, with the same PAW files. A threshold shift is the vacuum step of a blank, which is the same stack with a layer of HfO₂, less this stack's.", "check_against_measurements": "This method missed its check: for six elements, differences between mean shifts were 0.32 V off, where 0.25 was allowed and predicting no change gives 0.44. That supports a large change's direction, and not its size. The other quantities are unchecked. Measured with Sc alone, in other stacks: −0.05 V for a whole film of its oxide, with fixed charge taken out (Adachi et al., ECS Transactions 11(4), 157, 2007).", "limits": "There is no silicon channel, gate metal or fixed charge, and the layer was put at the interface by hand. The potentials have no explicit long-range electrostatics. PET-MAD's energies favour large dipoles more than r²SCAN's do, so it probably exaggerates differences between layers. The slab's free faces can set its gap. The melt's height is fixed by an assumed volume for each oxide, which the added thickness mostly repeats.", "note": "This is one small glass. Its step scatters from glass to glass by 0.6 to 1.2 V, depending on the layer, so only the mean of many is a prediction. A state's shares are as the DFT code divides it among the atoms, and another division would give other shares.", "zero_of_the_shifts": "The blank only adds HfO₂ to HfO₂, which should shift nothing, yet its vacuum step lies 0.26 ± 0.05 V from that of the stack with no layer, for an unknown cause. So the zero of these shifts is unsure by about that much, and those from the blank were mostly more negative than the measured ones. This layer's mean shift is negative from the blank and positive from the stack with no layer, so the calculation doesn't show which way it moves a threshold.", "threshold_shift_of_all_cells_V": {"mean": -0.131, "standard_error": 0.081, "cells": 126, "mean_from_the_stack_with_no_layer": 0.129}, "r2SCAN": {"vacuum_step_hafnia_less_silica_eV": -1.508, "slab_gap_eV": 4.084, "highest_filled_state_shares": {"O": 0.93, "Si": 0.02, "Hf": 0.01, "Sc": 0.04, "Ta": 0.0}, "lowest_empty_state_shares": {"O": 0.4, "Si": 0.0, "Hf": 0.6, "Sc": 0.0, "Ta": 0.0}, "threshold_shift_V": -0.017, "largest_force_left_eV_per_angstrom": 0.109, "dopants": {"Sc": {"effective_coordination_number": 4.61, "oxygen_bond_angstrom": 2.063, "share_of_its_oxygens_on_Si": 0.48, "share_of_its_oxygens_on_Hf": 0.44}, "Ta": {"effective_coordination_number": 4.72, "oxygen_bond_angstrom": 1.919, "share_of_its_oxygens_on_Si": 0.1, "share_of_its_oxygens_on_Hf": 0.5}}, "Si_O_Si_bridges": 41, "oxygens_on_one_Si": 14, "O_O_bonds": 0}, "structure_from_the_learned_potentials": {"cell_angstrom": [10.5, 10.5, 29.0], "elements": "O Si Si O O O Si O O O O Si O Si Si O Si Si O O O Si Si O O O O O O O O O Si O O O Si Si O O O Si O O O O Si O Si O Si O O O O Si O O Si Si O O Si Si O O Si O Si O O O Hf O O Hf O O Hf O O O Hf Hf Hf O O Hf O O Hf O O Hf O O O Hf O O O O O O Hf Hf O O O O O O O O O O O Hf Hf O O O O O O Hf Hf O O Hf O O Hf Hf Hf O O O O Hf O Hf Hf Hf O O Sc Sc O Ta O Sc O Sc O O O O O O O Sc Sc O Ta O", "tags": "1101111001111010111110111011011110010100000000110000011001111100100100001221221122211221221112221111111221112112122212211121221222112222211112211111111111111111111111", "positions_angstrom": [[1.792, 2.632, 9.442], [1.822, 8.055, 9.407], [0.545, 3.571, 8.871], [2.737, 0.773, 10.979], [10.361, 2.518, 12.538], [9.467, 1.649, 10.399], [3.664, 9.962, 11.08], [4.433, 6.752, 5.284], [5.133, 9.379, 5.78], [7.236, 0.93, 9.473], [4.872, 5.544, 9.506], [9.688, 3.259, 11.312], [8.93, 8.347, 14.982], [8.955, 9.348, 6.921], [8.037, 8.111, 16.413], [5.259, 4.156, 5.34], [9.481, 7.996, 10.745], [8.902, 7.128, 13.788], [8.568, 4.326, 11.809], [5.169, 10.221, 10.522], [10.403, 4.192, 10.191], [8.358, 6.497, 8.174], [3.758, 8.55, 13.89], [3.3, 3.266, 11.658], [3.837, 9.473, 12.576], [4.256, 7.725, 7.721], [8.764, 6.906, 9.736], [9.751, 5.952, 14.49], [6.817, 6.023, 8.098], [4.546, 2.059, 9.633], [2.389, 9.009, 14.634], [7.334, 6.813, 13.532], [5.595, 0.817, 9.419], [9.848, 2.943, 7.897], [9.446, 10.3, 8.135], [5.08, 8.836, 14.863], [4.066, 5.213, 5.718], [3.072, 2.273, 10.427], [5.896, 3.523, 7.75], [5.955, 1.586, 5.825], [10.474, 4.151, 5.607], [6.244, 3.152, 6.204], [1.408, 8.662, 7.958], [2.59, 8.597, 5.717], [10.284, 9.016, 5.995], [8.441, 7.936, 7.494], [7.004, 3.857, 11.685], [8.95, 9.626, 10.631], [6.064, 0.06, 6.438], [7.864, 3.404, 6.018], [1.165, 8.214, 6.424], [2.559, 4.74, 5.27], [1.379, 4.453, 7.774], [7.235, 2.317, 12.275], [4.086, 7.013, 13.517], [1.242, 4.994, 6.222], [0.971, 6.608, 6.253], [2.442, 6.566, 9.221], [1.443, 10.323, 14.346], [8.763, 0.404, 9.536], [7.29, 9.543, 16.451], [6.839, 3.998, 10.059], [9.262, 3.897, 6.682], [3.867, 6.323, 8.511], [2.983, 8.866, 10.131], [5.434, 0.229, 7.938], [4.122, 8.143, 6.123], [0.53, 8.024, 10.344], [6.134, 4.733, 8.812], [9.126, 5.378, 7.324], [7.634, 10.082, 6.281], [3.843, 5.244, 7.317], [3.938, 2.057, 18.43], [5.489, 7.56, 21.913], [5.488, 10.283, 21.719], [0.064, 2.139, 18.359], [8.988, 7.559, 21.911], [7.24, 5.074, 23.674], [0.311, 7.396, 18.352], [3.711, 0.816, 20.046], [8.991, 10.283, 21.72], [0.238, 2.633, 23.724], [8.988, 3.781, 23.301], [9.117, 4.942, 19.516], [7.256, 1.88, 18.163], [3.737, 5.074, 23.674], [8.986, 2.309, 21.911], [3.575, 7.479, 18.234], [3.738, 7.882, 23.726], [7.238, 2.632, 23.73], [8.866, 9.923, 19.645], [2.32, 1.171, 14.191], [8.416, 0.768, 14.021], [8.99, 9.03, 23.303], [0.239, 7.882, 23.726], [0.239, 10.324, 23.677], [7.962, 3.766, 14.972], [2.144, 4.749, 19.609], [1.884, 1.218, 18.226], [7.058, 6.873, 16.282], [5.589, 0.678, 18.273], [7.451, 1.028, 20.039], [9.163, 8.355, 17.596], [0.237, 5.074, 23.674], [1.989, 3.78, 23.301], [5.762, 6.73, 14.647], [7.2, 8.881, 19.755], [2.724, 3.954, 14.955], [7.238, 10.323, 23.677], [0.16, 0.888, 20.083], [7.146, 1.482, 16.156], [8.99, 5.034, 21.717], [5.785, 3.232, 18.459], [1.989, 10.282, 21.72], [5.489, 5.034, 21.718], [5.489, 2.309, 21.914], [3.363, 6.862, 16.144], [5.489, 3.78, 23.301], [7.238, 6.445, 22.201], [0.194, 6.233, 20.061], [2.85, 3.668, 17.598], [8.668, 3.275, 18.488], [1.989, 2.308, 21.912], [9.611, 5.722, 17.704], [3.738, 2.633, 23.727], [3.738, 1.194, 22.202], [5.378, 4.877, 19.585], [7.239, 7.882, 23.728], [1.988, 5.034, 21.718], [1.989, 9.03, 23.302], [0.124, 8.872, 19.774], [7.256, 5.663, 19.911], [0.238, 6.444, 22.2], [5.489, 9.03, 23.303], [0.237, 1.194, 22.201], [1.988, 7.56, 21.91], [3.738, 10.324, 23.678], [3.592, 8.802, 19.893], [3.74, 3.588, 19.958], [1.903, 10.083, 19.581], [3.737, 6.209, 20.066], [7.238, 1.194, 22.203], [3.738, 6.445, 22.2], [5.397, 9.724, 19.652], [5.104, 4.898, 15.223], [5.299, 2.191, 14.208], [9.648, 0.673, 12.394], [5.328, 10.273, 16.342], [0.496, 10.04, 13.069], [3.574, 5.046, 16.31], [1.883, 8.682, 17.996], [4.174, 3.643, 13.369], [0.495, 0.165, 15.663], [9.526, 4.605, 15.891], [0.432, 3.679, 19.598], [4.977, 8.808, 17.757], [4.745, 5.693, 17.875], [0.212, 2.988, 16.509], [9.39, 7.645, 12.312], [9.089, 0.69, 17.93], [5.859, 4.501, 12.586], [2.113, 2.137, 15.84], [8.991, 0.085, 15.817], [1.92, 6.068, 18.09], [7.137, 2.27, 14.277], [3.886, 1.29, 16.547]]}, "structure_after_r2SCAN": {"cell_angstrom": [10.5, 10.5, 29.0], "elements": "O Si Si O O O Si O O O O Si O Si Si O Si Si O O O Si Si O O O O O O O O O Si O O O Si Si O O O Si O O O O Si O Si O Si O O O O Si O O Si Si O O Si Si O O Si O Si O O O Hf O O Hf O O Hf O O O Hf Hf Hf O O Hf O O Hf O O Hf O O O Hf O O O O O O Hf Hf O O O O O O O O O O O Hf Hf O O O O O O Hf Hf O O Hf O O Hf Hf Hf O O O O Hf O Hf Hf Hf O O Sc Sc O Ta O Sc O Sc O O O O O O O Sc Sc O Ta O", "tags": "1101111001111010111110111011011110010100000000110000011001111100100100001221221122211221221112221111111221112112122212211121221222112222211112211111111111111111111111", "positions_angstrom": [[1.739, 2.507, 9.336], [1.829, 8.046, 9.383], [0.545, 3.571, 8.871], [2.777, 0.754, 11.032], [10.282, 2.372, 12.581], [9.447, 1.589, 10.393], [3.666, 9.908, 11.058], [4.433, 6.752, 5.284], [5.133, 9.379, 5.78], [7.23, 0.899, 9.464], [4.876, 5.55, 9.504], [9.674, 3.137, 11.326], [8.711, 7.912, 14.853], [8.955, 9.348, 6.921], [7.687, 7.545, 16.18], [5.259, 4.156, 5.34], [9.504, 7.935, 10.726], [8.778, 6.778, 13.583], [8.519, 4.16, 11.839], [5.186, 10.214, 10.558], [10.432, 4.097, 10.253], [8.358, 6.497, 8.174], [3.555, 8.044, 13.592], [3.169, 3.317, 11.453], [3.78, 9.183, 12.464], [4.256, 7.725, 7.721], [8.79, 6.852, 9.718], [9.542, 5.548, 14.293], [6.817, 6.023, 8.098], [4.518, 2.014, 9.587], [2.134, 8.443, 14.279], [7.242, 6.577, 13.144], [5.591, 0.789, 9.424], [9.848, 2.943, 7.897], [9.446, 10.3, 8.135], [4.845, 8.197, 14.615], [4.066, 5.213, 5.718], [3.024, 2.206, 10.321], [5.896, 3.523, 7.75], [5.955, 1.586, 5.825], [10.474, 4.151, 5.607], [6.244, 3.152, 6.204], [1.408, 8.662, 7.958], [2.59, 8.597, 5.717], [10.284, 9.016, 5.995], [8.441, 7.936, 7.494], [6.942, 3.767, 11.677], [8.91, 9.549, 10.593], [6.064, 0.06, 6.438], [7.864, 3.404, 6.018], [1.165, 8.214, 6.424], [2.559, 4.74, 5.27], [1.379, 4.453, 7.774], [7.043, 2.181, 12.117], [3.868, 6.538, 13.094], [1.242, 4.994, 6.222], [0.971, 6.608, 6.253], [2.443, 6.555, 9.224], [1.211, 9.783, 14.069], [8.741, 0.355, 9.521], [6.967, 8.984, 16.244], [6.805, 3.994, 10.07], [9.262, 3.897, 6.682], [3.867, 6.323, 8.511], [2.994, 8.922, 9.999], [5.434, 0.229, 7.938], [4.122, 8.143, 6.123], [0.542, 8.009, 10.318], [6.134, 4.733, 8.812], [9.126, 5.378, 7.324], [7.634, 10.082, 6.281], [3.843, 5.244, 7.317], [3.612, 1.412, 18.146], [5.134, 6.82, 21.598], [5.132, 9.543, 21.405], [-0.283, 1.471, 18.059], [8.633, 6.82, 21.597], [6.885, 4.334, 23.36], [-0.031, 6.73, 18.072], [3.361, 0.14, 19.741], [8.636, 9.543, 21.405], [-0.118, 1.893, 23.41], [8.633, 3.041, 22.986], [8.77, 4.263, 19.208], [6.913, 1.204, 17.871], [3.382, 4.334, 23.36], [8.631, 1.569, 21.597], [3.224, 6.874, 17.957], [3.382, 7.142, 23.412], [6.883, 1.892, 23.415], [8.514, 9.192, 19.308], [2.087, 0.628, 13.971], [8.169, 0.379, 13.75], [8.634, 8.29, 22.988], [-0.116, 7.142, 23.411], [-0.116, 9.584, 23.362], [7.654, 3.303, 14.808], [1.803, 4.069, 19.286], [1.559, 0.586, 17.923], [6.775, 6.297, 15.843], [5.235, 0.038, 17.979], [7.082, 0.283, 19.72], [8.74, 7.67, 17.451], [-0.118, 4.334, 23.36], [1.634, 3.04, 22.986], [5.607, 6.104, 14.099], [6.835, 8.168, 19.46], [2.391, 3.448, 14.684], [6.883, 9.583, 23.362], [-0.195, 0.189, 19.758], [6.763, 0.912, 15.852], [8.635, 4.294, 21.402], [5.465, 2.582, 18.175], [1.634, 9.543, 21.405], [5.134, 4.294, 21.404], [5.134, 1.569, 21.599], [2.918, 6.326, 15.867], [5.134, 3.04, 22.987], [6.883, 5.705, 21.886], [-0.142, 5.54, 19.75], [2.534, 3.057, 17.303], [8.316, 2.576, 18.265], [1.634, 1.568, 21.597], [9.288, 5.056, 17.403], [3.383, 1.893, 23.412], [3.383, 0.454, 21.888], [5.033, 4.219, 19.27], [6.884, 7.142, 23.414], [1.632, 4.294, 21.403], [1.634, 8.29, 22.987], [-0.21, 8.178, 19.502], [6.908, 4.977, 19.621], [-0.118, 5.704, 21.885], [5.134, 8.29, 22.988], [-0.118, 0.454, 21.887], [1.633, 6.82, 21.595], [3.383, 9.584, 23.363], [3.252, 8.138, 19.611], [3.403, 2.917, 19.658], [1.555, 9.427, 19.274], [3.376, 5.523, 19.759], [6.882, 0.454, 21.888], [3.383, 5.705, 21.886], [5.07, 9.066, 19.347], [4.751, 4.434, 14.959], [5.011, 1.817, 13.865], [9.588, 0.513, 12.302], [4.997, 9.652, 16.055], [0.325, 9.663, 12.728], [3.22, 4.542, 16.058], [1.521, 8.046, 17.709], [3.925, 3.366, 13.228], [0.189, -0.419, 15.338], [9.317, 4.069, 15.573], [0.092, 3.008, 19.287], [4.625, 8.181, 17.46], [4.417, 5.105, 17.579], [-0.115, 2.378, 16.24], [9.423, 7.438, 12.245], [8.751, 0.029, 17.605], [5.788, 4.415, 12.616], [1.82, 1.614, 15.584], [8.685, -0.493, 15.495], [1.584, 5.412, 17.781], [6.84, 1.826, 14.068], [3.594, 0.71, 16.246]]}, "run_times": ["melt and quench of 2 cells with the learned potential PET-MAD, 64 runs (166 atoms): 2,144 to 5,477 s each on 4 vCPUs (AMD EPYC, Intel Xeon).", "r²SCAN relaxation, 127 runs (166 atoms): 121 to 1,001 s each on 16 vCPUs (AMD EPYC, Intel Xeon).", "HSE06 single point, 4 runs (166 atoms): 422 to 528 s each on 16 vCPUs (AMD EPYC)."]}